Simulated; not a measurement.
{"formula": "AlCr5S8", "space_group": "F-43m", "property": "electric field gradients and quadrupole couplings", "method": {"name": "r²SCAN", "program": "dft", "known_error": "In our tests on 74 crystals, none a known magnet or with a U, 83 quadrupole couplings lay typically 10% from the measured ones, but small ones can be far off, and in four salts with nearly degenerate d orbitals Fe's Mössbauer splittings were mostly 1.6 to 3 times too large."}, "notes": ["The gradients are for atoms at rest. Vzz is the tensor's principal value of largest size. A coupling is the size of eQVzz/h, for the isotope's tabulated quadrupole moment Q (Stone, IAEA, INDC(NDS)-0833, 2021). A site's number counts its element's sites in the structure's order.", "The gradients are those of the magnetic state, whose order, uneven filling of the orbitals or slight distortion can give a site a gradient or an asymmetry that the structure's symmetry forbids. Where it makes a site's atoms differ, the largest is given. An NQR line leaves out the hyperfine field of that order, which would split it.", "The remaining notes are on the crystal's structure and ground state.", "r²SCAN can choose the wrong magnetic order, or give one to a crystal that really has none."], "caution": "The crystal's structure or ground state is in some doubt; see the notes after the results.", "values": {"sites": {"Al": {"Vzz_1e21_V_per_m2": 0.0}, "Cr1": {"Vzz_1e21_V_per_m2": 0.0}, "Cr2": {"Vzz_1e21_V_per_m2": -0.8, "asymmetry": 0.0, "isotope": "53Cr", "quadrupole_coupling_size_MHz": 2.92, "highest_NQR_line_MHz": 1.46}, "S1": {"Vzz_1e21_V_per_m2": -0.29, "asymmetry": 0.0, "Vzz_axis": "along ⟨111⟩ (towards a neighbouring Cr)", "isotope": "33S", "quadrupole_coupling_size_MHz": 0.485, "highest_NQR_line_MHz": 0.243}, "S2": {"Vzz_1e21_V_per_m2": 5.28, "asymmetry": 0.0, "Vzz_axis": "along ⟨111⟩ (towards a neighbouring Al)", "isotope": "33S", "quadrupole_coupling_size_MHz": 8.85, "highest_NQR_line_MHz": 4.43}}}, "structure": {"cell": {"a": 10.056}, "sites": [["Al", "4a", 0, 0, 0], ["Cr", "4c", 0.25, 0.25, 0.25], ["Cr", "16e", 0.6222, 0.6222, 0.6222], ["S", "16e", 0.3853, 0.3853, 0.3853], ["S", "16e", 0.8683, 0.8683, 0.8683]], "relaxed_in": "r²SCAN", "starting_structure": "a calculated one from the Open Quantum Materials Database"}, "ground_state": {"method": "r²SCAN", "program": "dft", "energy_above_hull_meV_per_atom": 0, "magnetic_order": "ferromagnetic"}, "notes_on_the_results": {"notes": ["By Löwdin's projections, S1's p orbital along the axis of Vzz holds 1.59 electrons, and the two across it 1.57 each on average; S2's p orbital along the axis of Vzz holds 1.50 electrons, and the two across it 1.65 each on average. These counts move charge from anions to cations, so they compare only between sites with like neighbours, and to about 0.03 electron. In our tests an imbalance of under 0.2 electron followed the gradient poorly.", "The remaining notes are on the crystal's structure and ground state.", "Without a U, the gap in r²SCAN of a compound with moments on an open d shell can be several times too narrow."]}, "run_times": {"this_property": ["r²SCAN single point with electric field gradients (14 atoms, 6×6×6 k-mesh, spin-polarised): 33 s on 4 vCPUs (AMD EPYC).", "r²SCAN single point (14 atoms, 6×6×6 k-mesh, spin-polarised): 40 s on 4 vCPUs (AMD EPYC).", "Together these used 4.9 vCPU-minutes."]}}